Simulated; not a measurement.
{"formula": "Li2Cd(CO3)2", "space_group": "R-3", "property": "effective masses", "method": {"name": "r²SCAN+rVV10 without spin–orbit coupling or phonons, as the bare bands' conductivity masses, averaged over each edge's carriers at 300 K", "program": "The DFT code and BoltzTraP2 26.3.1", "known_error": "In our tests against HSE06 with spin–orbit coupling, r²SCAN's mean masses were 8% off for the electrons of 12 semiconductors and 13% off for the holes of nine, which were mostly too light."}, "notes": ["A carrier's mass is the harmonic mean over directions.", "The distance to the next band is the least at one k-point, among the states within 0.1 eV of the edge.", "Coordinates of k are in the reciprocal axes of the conventional cell.", "The remaining notes are on the crystal's structure and ground state.", "The gap in r²SCAN+rVV10 is typically 20 to 30% too narrow, by our tests."], "values": {"electron_mass_mₑ": 0.64, "electron_masses_by_direction_mₑ": {"in the ab plane": 0.61, "along c": 0.69}, "electron_density_of_states_mass_mₑ": 0.63, "effective_density_of_conduction_states_at_300_K_per_cm3": 1.2e+19, "conduction_bottom_at": "Γ", "distance_to_the_next_conduction_band_eV": 1.55, "hole_mass_mₑ": 2.8, "hole_masses_by_direction_mₑ": {"in the ab plane": 2.3, "along c": 5.2}, "hole_density_of_states_mass_mₑ": 10, "effective_density_of_valence_states_at_300_K_per_cm3": 8.2e+20, "valence_top_at": "zone-boundary point k = (0, 0.5, 1)", "distance_to_the_next_valence_band_eV": 0.14}, "structure": {"cell": {"a": 4.791, "c": 16.693}, "sites": [["Li", "6c", 0, 0, 0.2009], ["Cd", "3a", 0, 0, 0], ["C", "6c", 0, 0, 0.4181], ["O", "18f", 0.0024, 0.2699, 0.4189]], "relaxed_in": "r²SCAN+rVV10", "starting_structure": "a calculated one, made by putting other elements into a structure from the Materials Project or the Crystallography Open Database and relaxing it with the learned potential PET-OMat"}, "ground_state": {"method": "r²SCAN+rVV10", "program": "dft", "energy_above_hull_meV_per_atom": 30, "magnetic_order": "none"}, "run_times": {"this_property": ["r²SCAN+rVV10 single point with band energies, 5 runs (11 atoms, 81 k-points): from 5 s (bands at 114 k-points) to 13 s (bands at 302 k-points) on 16 vCPUs (Intel Xeon), summing to 52 s.", "r²SCAN+rVV10 single point with band energies (11 atoms, 81 k-points, bands at 1 k-point): 8 s on 4 vCPUs (Intel Xeon).", "BoltzTraP2, band interpolation and Boltzmann transport (11 atoms, 3 bands, 643 irreducible k-points): 9 s on 4 vCPUs (Intel Xeon).", "Together these used 15 vCPU-minutes."]}}